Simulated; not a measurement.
{"formula": "Mg2PN3", "space_group": "Cmc2_1", "property": "spin–orbit splittings at the band edges", "method": {"name": "r²SCAN with spin–orbit coupling", "program": "dft", "known_error": "In our tests on 11 semiconductors with no atom heavier than tellurium, r²SCAN's split-off energies were typically 5% under the measured ones (in Carrier and Wei, arXiv:cond-mat/0403409), while its gaps are usually too narrow, and its spin splittings have had only one test against measurement (Sakano et al., arXiv:1205.3005)."}, "notes": ["The bands, and so the gap, were made self-consistent with spin–orbit coupling, with no atom moved.", "Coordinates of k are in the reciprocal axes of the conventional cell.", "The remaining notes are on the crystal's structure and ground state.", "The gap in r²SCAN is typically 20 to 30% too narrow, by our tests."], "values": {"r²SCAN_gap_without_the_coupling_eV": 4.3, "r²SCAN_gap_with_the_coupling_eV": 4.3, "valence_top_at": "near k = (0, 0, 0.48)", "conduction_bottom_at": "Γ", "valence_spin_splitting_meV": 0, "conduction_spin_splitting_meV": 0, "conduction_spin_splitting_coefficient_α_eV_Å": "under 0.05"}, "measured": ["Measured: band gap 5.0 eV (powder, diffuse reflectance).", "Measured: optical gap 5.0 eV (at an unstated temperature, by diffuse reflectance spectroscopy)."], "structure": {"cell": {"a": 9.724, "b": 5.653, "c": 4.707}, "sites": [["Mg", "8b", 0.1633, 0.1662, 0], ["P", "4a", 0, 0.338, 0.4778], ["N", "4a", 0, 0.3901, 0.1233], ["N", "8b", 0.1405, 0.1969, 0.5496]], "relaxed_in": "r²SCAN", "starting_structure": "a calculated one from the Materials Project"}, "ground_state": {"method": "r²SCAN", "program": "dft", "energy_above_hull_meV_per_atom": 0, "magnetic_order": "none"}, "notes_on_the_results": {"notes": ["Without the coupling, neither edge is a threefold level that lies clear of the other bands, so no split-off energy is given.", "Spins at the valence edge: the band's two branches lie within 1 meV of each other. The edge lies 0.028 Å⁻¹ from the zone-boundary point k = (0, 0, 0.5), where time reversal makes them meet, and 3.4 meV higher than the band there. That is more than the splitting, so the edge has been moved by something else, and no Rashba coefficient describes it.", "Spins at the conduction edge: the band's two branches lie within 1 meV of each other. Near Γ they have no splitting that is linear in k, or one with a coefficient under 0.05 eV Å."]}, "run_times": {"this_property": ["r²SCAN+SOC single point with band energies (12 atoms, 72 k-points, with a search for the band edges): 55 s on 16 vCPUs (AMD EPYC)."]}}